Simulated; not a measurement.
{"formula": "RbSnIO6", "space_group": "P6_322", "property": "relaxed structure and formation energy", "method": {"name": "r²SCAN", "program": "our DFT code", "known_error": "On oxides and halides in our tests, it missed measured formation enthalpies by 0.07 eV per atom and volumes by 1% on average. Its competing phases and elements may have used any of our builds. Put on one zero, their energies agreed within 0.13 meV per atom in nine of ten, but about one magnetic run in fifty ended in another state."}, "notes": ["A learned potential took the relaxation's first steps, and DFT finished it. No distortion of lower symmetry was looked for, except any that an order of spins or orbitals brings, so the crystal may be unstable against one.", "The values with spin–orbit coupling rest on a further run, with no atom moved. All the others leave it out. In our tests on six compounds, our DFT code and VASP differed by 0.01 eV per atom on average in the coupling's effect on the formation energy.", "The hull is built from a list of measured and predicted phases of these elements, in the same method. Most of those were relaxed by a learned potential and then loosely by DFT, which in a few left the potential's cell as it was.", "The formation energy is relative to bcc Rb, grey Sn, solid I₂ and O₂ molecules.", "Our list of phases has no other structure of this formula, so none was compared.", "The gap in r²SCAN is typically 20 to 30% too narrow, by our tests."], "values": {"formation_energy_eV_per_atom": -1.147, "energy_above_hull_meV_per_atom": 38, "cohesive_energy_eV_per_atom": 3.63, "band_gap_eV": 3.07, "gap_is_direct": false, "least_direct_gap_eV": 3.23, "density_g_per_cm3": 4.6, "volume_Å3_per_atom": 17.14, "magnetic_order": "none", "formation_energy_with_spin_orbit_eV_per_atom": -1.135, "band_gap_with_spin_orbit_eV": 3.07, "least_direct_gap_with_spin_orbit_eV": 3.23, "dimensions_of_bonding": 3, "is_polar": false, "nearest_neighbours_Å": {"I–O": 1.9, "Sn–O": 2.08, "Rb–O": 2.9}, "neighbours": {"Rb": "6 O at 2.90 Å [RbO₆ trigonal prism]", "Sn": "6 O at 2.08 Å [SnO₆ octahedron, angles 75 to 98°]", "I": "6 O at 1.90 Å [IO₆ octahedron, angles 83 to 97°]", "O": "1 I at 1.90 Å, 1 Sn at 2.08 Å (I–O–Sn 101°) and 1 Rb at 2.90 Å"}, "lowest_mixture_of_other_formulas": [{"formula": "RbIO3", "space_group": "R3m", "share_of_atoms": 0.556, "formation_energy_eV_per_atom": -1.006, "structure_is_from": "the Materials Project"}, {"formula": "SnO2", "space_group": "P4_2/mnm", "share_of_atoms": 0.333, "formation_energy_eV_per_atom": -1.869, "structure_is_from": "the Materials Project"}, {"formula": "O2", "space_group": "C2/m", "share_of_atoms": 0.111, "formation_energy_eV_per_atom": -0.028, "structure_is_from": "the Materials Project"}], "energy_above_that_mixture_meV_per_atom": 38}, "structure": {"cell": {"a": 5.306, "c": 12.652}, "sites": [["Rb", "2a", 0, 0, 0], ["Sn", "2c", "1/3", "2/3", 0.25], ["I", "2d", "1/3", "2/3", 0.75], ["O", "12i", 0.0254, 0.3944, 0.8364]], "relaxed_in": "r²SCAN", "before_relaxation": {"source": "a calculated one from the Materials Project", "space_group": "P6_322", "cell": {"a": 5.386, "c": 12.732}, "sites": [["Rb", "2a", 0, 0, 0], ["Sn", "2c", "1/3", "2/3", 0.25], ["I", "2d", "1/3", "2/3", 0.75], ["O", "12i", 0.0257, 0.3975, 0.8378]]}}, "notes_on_the_results": {"notes": ["Through its 6 O, Sn shares edges with 3 I. Through its 6 O, I shares edges with 3 Sn. That count leaves out Rb.", "The relaxed crystal is itself among the listed phases, one from the Materials Project, and the Materials Project or the COD lists a sample in its space group.", "No moments survive from a start with parallel spins.", "The band gap is indirect, from K to Γ. The least direct gap lies at Γ."]}, "run_times": {"relaxation_and_ground_state": ["Our DFT code, r²SCAN single point, 3 runs (18 atoms): from 16 s (32 k-points) to 53 s (50 k-points, spin-polarised) on 4 vCPUs (Intel Xeon), summing to 87 s.", "Our DFT code, r²SCAN relaxation (18 atoms, 50 k-points, 6 steps): 26 s on 4 vCPUs (Intel Xeon 6975P-C).", "Our DFT code, r²SCAN single point with band energies, 2 runs (18 atoms, 50 k-points): 7 s (bands at 37 k-points) and 10 s (bands at 12 k-points) on 16 vCPUs (AMD EPYC).", "Our DFT code, r²SCAN+SOC single point with band energies (18 atoms, 32 k-points, bands at 10 k-points): 22 s on 16 vCPUs (AMD EPYC).", "Together these used 18 vCPU-minutes."]}}